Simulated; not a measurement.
{"formula": "Co2(TeO3)F2", "space_group": "Pnma", "property": "band gap", "method": {"name": "HSE06, without phonons or spin–orbit coupling, but for the values that name the coupling", "program": "dft", "known_error": "In our tests on 44 magnetic insulators of 3d metals, HSE06 missed the measured gap, mostly an edge of absorption, by 0.7 eV on average, and was usually too wide."}, "notes": ["Excitations within a partly filled d shell can absorb light far below this gap.", "That is with the moments along c, and is only an estimate, since a magnet's band edges may be other states in the two methods.", "Coordinates of k are in the reciprocal axes of the conventional cell.", "The remaining notes are on the crystal's structure and ground state.", "r²SCAN+U can choose the wrong magnetic order, or give one to a crystal that really has none."], "values": {"band_gap_eV": 4.4, "gap_type": "indirect", "valence_top_at": "zone-boundary point k = (0, 0.5, 0.5)", "conduction_bottom_at": "Γ", "least_direct_gap_eV": 4.45, "least_direct_gap_at": "Γ", "band_gap_with_spin_orbit_eV": 4.35, "sizes_of_the_largest_moments_within_atomic_spheres_μB": {"Co": 2.63}}, "structure": {"cell": {"a": 7.444, "b": 10.227, "c": 5.291}, "sites": [["Co", "8d", 0.0866, 0.0666, 0.2422], ["Te", "4c", 0.3013, 0.25, 0.6817], ["O", "4c", 0.1467, 0.25, 0.3935], ["O", "8d", 0.0407, 0.6166, 0.0842], ["F", "8d", 0.1619, 0.5419, 0.5752]], "relaxed_in": "r²SCAN+U (U = 2.3 eV on Co)", "starting_structure": "a measured one from the Crystallography Open Database"}, "ground_state": {"method": "r²SCAN+U", "program": "dft", "energy_above_hull_meV_per_atom": 0, "band_gap_eV": 3.51, "band_gap_with_spin_orbit_eV": 3.46, "magnetic_order": "antiferromagnetic"}, "notes_on_the_results": {"notes": ["The gap with spin–orbit coupling is HSE06's, less the 0.05 eV that the coupling takes from the gap in r²SCAN+U on this structure."]}, "run_times": {"this_property": ["HSE06 single point with band energies (32 atoms, 18 k-points, bands at 7 k-points, spin-polarised): 3.3 min on 16 vCPUs (AMD EPYC)."]}}